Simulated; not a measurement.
{"formula": "Rb2VSe2S", "space_group": "C2/m", "property": "Bader charges", "method": {"name": "r²SCAN+rVV10, with Bader's analysis of the density", "program": "our DFT code", "known_error": "In our tests on over 100 crystals, our DFT code's and VASP's mean charges of an element differed by 0.01 e in the median, and by about 0.3 e at most, in perchlorates, where our DFT code's match a calculation with all the electrons."}, "notes": ["A Bader charge is not an oxidation state: in a salt it's usually smaller, and in an alloy it also counts how the atoms share the space.", "Our own script averages the atoms' charges, and gives any maximum of the density on a bond between two like atoms of a non-metal or metalloid to those atoms."], "caution": "The crystal's structure or ground state is in some doubt; see the notes after the results.", "structure": {"cell": {"a": 13.626, "b": 7.042, "c": 9.842, "beta": 126.2}, "sites": [["Rb", "4i", 0.0835, 0, 0.3522], ["Rb", "4i", 0.2878, 0, 0.1796], ["V", "4i", 0.3971, 0, 0.839], ["Se", "4i", 0.2057, 0, 0.7724], ["Se", "4i", 0.3974, 0, 0.6082], ["S", "4g", 0, 0.2498, 0]], "relaxed_in": "r²SCAN+rVV10", "starting_structure": "a calculated one from the Open Quantum Materials Database"}, "values": {"mean_charges_e": {"Rb": 0.82, "V": 1.42, "Se": -1.02, "S": -1.03}, "mean_basin_volumes_Å3": {"Rb": 28.9, "V": 10.9, "Se": 44.5, "S": 32.7}}, "ground_state": {"method": "r²SCAN+rVV10", "program": "our DFT code", "energy_above_hull_meV_per_atom": 5, "magnetic_order": "none"}, "notes_on_the_results": {"notes": ["The remaining notes are on the crystal's structure and ground state.", "The crystal's relaxation began in space group P-1 with 12 atoms in the primitive cell, and ended within 0.03 Å of the higher symmetry of space group C2/m.", "At its size, the gap in r²SCAN+rVV10 is typically 20 to 40% too narrow, by our tests, and can be under half the real one."]}, "run_times": {"this_property": ["Our DFT code, r²SCAN+rVV10 single point with Bader charges (12 atoms, 120 k-points): 50 s on 16 vCPUs (Intel Xeon)."]}}